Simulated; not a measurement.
{"formula": "AlTi3N4", "space_group": "Pm-3m", "property": "dilute substitutional solute", "of": {"solute": "Cr"}, "method": {"name": "r²SCAN supercell, relaxed in a fixed cell and corrected for its strain", "program": "dft", "known_error": "In pure non-magnetic metals, plain r²SCAN missed 22 measured heats of solution by 0.13 eV on average and up to 0.5, 32 changes of volume by 0.6 Å³ and up to 3.8, with transition metals' the worst, and 18 bindings with a vacancy by 0.07 eV and up to 0.2, and all three heats at saturation were 0.3 to 0.7 eV too high; no compound was checked."}, "notes": ["One atom of Cr took the place of one of Al or Ti or N in a supercell of 72 atoms that repeats every 9.4 Å, and the atoms were relaxed in the fixed cell. Each of four unlike sites was calculated.", "No site between the atoms was calculated. Each relaxation kept its starting symmetry, so a lower form with less would have been missed. Zero-point motion and the entropy of vibrations are left out.", "An element's sites are numbered in the order in which the structure lists them."], "structure": {"cell": {"a": 4.201}, "sites": [["Al", "1a", 0, 0, 0], ["Ti", "3c", 0, 0.5, 0.5], ["N", "1b", 0.5, 0.5, 0.5], ["N", "3d", 0.5, 0, 0]], "relaxed_in": "r²SCAN", "starting_structure": "an ordered model of a disordered alloy, made by putting other elements into a structure from the Materials Project or the Crystallography Open Database and relaxing it with the learned potential PET-OMat"}, "values": {"replaces": "Al", "heat_of_solution_from_its_element_eV": -2.49, "chemical_potential_of_the_replaced_atom_for_that_heat_from_its_element_eV": -2.23, "heat_of_solution_at_saturation_eV": -1.79, "change_of_volume_Å3_per_solute_atom": -0.8, "solute_moment_μB": 1.0}, "ground_state": {"method": "r²SCAN", "program": "dft", "energy_above_hull_meV_per_atom": 169, "magnetic_order": "none"}, "notes_on_the_results": {"notes": ["Its heat of solution on Al is −2.49 eV, counted from antiferromagnetic bcc Cr (space group Im-3m), so dissolving it gives off heat. That is for the growth of the host that favours the solute most, with a chemical potential, counted from the element at 0 K, of −2.23 eV for Al, in equilibrium with N₂ gas at 1000 K and 1 bar and solid TiN from the Materials Project. It would be −0.74 eV on Ti, 6.86 eV on N1 and 6.95 eV on N2, in the growth that favours each. So those differences aren't site preferences. In a growth in which the host is poorest in Al, the Cr prefers the site of Al to that of Ti by 1.75 eV. In a growth in which the host is poorest in Ti, the Cr prefers the site of Al to that of Ti by 1.75 eV. In a growth in which the host is poorest in N, the Cr prefers the site of Al to that of Ti by 1.75 eV. At saturation the heat on Al is −1.79 eV, with chemical potentials, counted from the elements at 0 K, of 0.00 eV for Cr and −1.54 eV for Al, in equilibrium with solid TiN from the Materials Project and solid CrN from the Materials Project. With little or no cost even then, it may dissolve far beyond the dilute limit, or form a compound that isn't listed. The host lies 169 meV per atom above its competing phases, which set the chemical potentials. Its own atoms' are on average that much higher, and one element's may be several times that, which would shift the heats. r²SCAN puts the magnetic metal Cr too low in energy beside many of its compounds, so a heat that is counted from it may be some tenths of an eV too high, above all where the solute loses its moment.", "Relaxing moves the nearest atoms: 6 N by 0.11 Å outwards on average. By the cell's stress and the host's bulk modulus, each atom of Cr would shrink the crystal by 0.8 Å³, or 9% of a mean atom's volume. The Cr has a moment of 1.00 μB. A real solute's may fluctuate or be screened, which this calculation can't show, and its size and heat depend on it. The cell has a net moment of 0.46 μB, along the solute's."]}, "run_times": {"this_property": ["Choice of a supercell: 2 s on 16 vCPUs (AMD EPYC).", "r²SCAN single point (8 atoms, 1,944 k-points): 44 s on 4 vCPUs (AMD EPYC).", "r²SCAN single point, 10 runs: from 16 s (8 atoms, 1,944 k-points) to 7.1 min (72 atoms, 6×6×6 k-mesh, spin-polarised) on 16 vCPUs (AMD EPYC), summing to 16 min.", "r²SCAN relaxation in a fixed cell, 14 runs (72 atoms, 3×3×3 k-mesh): from 18 s (4 steps) to 1.8 min (spin-polarised, 6 steps) on 16 vCPUs (AMD EPYC), summing to 11 min.", "Together these used 7.3 vCPU-hours.", "Its runs, timed or not, include those on the perfect crystal, but not any shared ones behind its elements' energies and its competing phases."]}}